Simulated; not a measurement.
{"film": "NiAl", "face": "NiAl(100)", "precursor": "NiCp(NO)", "co_reactants": ["Al(CH3CH(CH2)CH3)3"], "abbreviations": {"CH3CH(CH2)CH3": "isobutyl, C4H9", "CpH": "cyclopentadiene, C5H6", "Cp": "cyclopentadienyl, C5H5"}, "about": "A calculated cycle of thermal atomic layer deposition (ALD), in growth on one face of the film itself, so it says nothing of nucleation on another material. Its values are calculated, and use a measurement only where they say so. The precursor and the process may never have been tried, and volatility wasn't calculated. * marks an adsorbed species, (g) a gas and (s) a solid. Formulas show which atoms are joined, and no multiple bonds.", "caveat": "In rev-vdW-DF2's tests of this slab with Cl, CO and an adatom, a finer k-mesh than the energies' moved an energy of adsorption by up to 0.02 eV (1.4%), a wider cell (where the site was the same) by 0.007 eV (0.4%), and more held layers by 0.03 eV (1.9%), where the percentages are of those energies' mean size.", "series": ["Thermal ALD on NiAl(100) with Al(CH3CH(CH2)CH3)3, in which the metal's precursor changes", "Thermal ALD on NiAl(100) from NiCp(NO), in which the co-reactant changes", "Thermal ALD from NiCp(NO) and Al(CH3CH(CH2)CH3)3, in which the film or its face changes"], "conditions": "NiCp(NO) at 10 Pa for 2 s, then Al(CH3CH(CH2)CH3)3 at 100 Pa for 10 s, each followed by 5 s in vacuum.", "method": {"slab": "The slab was cut from the crystal at rev-vdW-DF2's lattice (a = 2.881 Å), and is 8.6 Å thick, with its lowest 57% of atoms held and Al outermost. In rev-vdW-DF2 its surface energy is 26% above that of the lowest face that was tried, (110), at chemical potentials midway between those of the film's equilibria with its two neighbouring solids.", "dft": "Plane-wave PAW DFT in our DFT code. Each adsorbed fragment and each step was calculated alone on a slab about 11 to 14 Å wide. Learned potentials proposed poses and paths, and rev-vdW-DF2 gave the structures and the adsorbates' harmonic vibrations. r²SCAN+rVV10, optB88-vdW and RPBE are single points on those. optB88-vdW is close kin to rev-vdW-DF2, so their agreement shows little. RPBE has no dispersion, and can leave a molecule unbound on those structures, which acts as a false barrier to its landing, so its kinetics means little for bulky precursors.", "network": "The steps were listed by rule: the loss of each ligand, the scissions of small fragments, chosen transfers of H and of ligands, and the ways to volatile products. A step outside that list may be faster. A metal complex or silane that any of our cycles doses is taken only in the pose in which it lands, even where a step makes it on the face. Some have a form that is lower by 0.2 to about 2 eV, so such a step can be far too slow. A larger ligand breaks down only by the one or two routes that a rough search with the learned potential PET-MAD found easiest, and takes H in one order. That choice matters: for one Ru precursor, adding other cycles' carbon fragments cut the growth 7 to 600 times, and the precursor's own deposition thousands of times. The co-reactant by itself runs on all this cycle's steps, which depend on the precursor's ligands, so its own deposit, and whether growth counts as self-limited, can differ greatly between cycles on one face.", "rates": "Harmonic transition-state theory, on the adsorbates' own modes less a saddle's lowest, with those under 50 cm⁻¹ raised to that, and ideal gases with their full entropy. There's no tunnelling, and equivalent paths count once. Diffusion and a molecule's landing in its adsorbed state are assumed to have no barrier. An atom joins or leaves a solid, with no barrier, as a bare adatom. On a flat face a lone one usually lies well above the solid, so the last ligand may leave more easily at a real step or island. A metal atom can also do so with one of the face's O, as at a kink, and in a further run with one halogen. Either can give etching, which may or may not be real. Where DFT's layers of a compound film's own elements, or of Al or Zn, gather into islands, atoms also pass straight between those and the solids, which can speed etching as well as growth, though a step's values are a lone adatom's. Other atoms first have to leave theirs.", "simulation": "Our own mean-field rate equations, with 15 sites a nm² and nothing fitted to measurements, ran from the clean face for up to 100 cycles. Residues can go on building up for thousands, so even a growth that isn't marked as still changing may later fall, or stop. By-products never return, one with a metal, Si or B but no C or H leaves no faster than its vapour pressure in that functional allows (where it isn't also a reactant, and the calculated solids and 100 Pa of O2 can make it up; RPBE's is often many powers of ten above the others', and can give false etching), and the face keeps its structure. In a cycle, residues stay on top and block the face, and a solid that their chemical potentials favour is only noted. The precursor was also run by itself, on the steps that all its cycles on this face share, and once more with its metal's carbides, nitrides, oxides and phosphides free to grow and one atomic layer of the film within reach. Any carbon of its own can also become graphite, with no barrier, in a third such run, and in no other. In those three its own O, and its N except on a nitride, are crowded as its other fragments are. No other solid has a surface of its own, so the model can miss the growth of an oxide that ends a real window. The cycles ended sooner only where they repeated exactly, or were very slow to integrate. Any others are marked as still changing if their deposit varied by over 5% plus 0.005 atoms a nm² in the last 30, unless they swing. A swing's mean can depend on the time steps. The metal and each calculated compound of the film's two elements can grow, with no barrier to nucleation or to mixing, though a bare metal atom reaches a compound only through its pure solid, and one atomic layer of the earlier film can react in each cycle, or in the whole of a reactant's run by itself. Many windows rest on that depth. Bare foreign adatoms that are under 1e-20 a site name no solid, unless the face also holds islands of them, or bare carbon chains.", "crowding": "A fragment's binding weakens as in DFT's layers of it, or of one with the same two or more atoms other than H, and steeply beyond the densest, which a small cell can make too sharp for a large ligand. Any other, and NH3, is raised by the layer's spreading pressure times its van der Waals footprint, and if it's volatile by at most its binding. Any attraction in DFT's layers is left out, unless single atoms gather into islands. A gas with a calculated vapour pressure counts as volatile above 1e-4 Pa, a sharp switch that can itself start or stop the growth. Only this cycle's own layers lend their curves, so another cycle on this face may crowd the same fragment differently. A molecule that may lie on top of the layer takes almost no room, so one that evaporates slowly can pile up past a layer. A metal complex's saddle is raised as its reactants are, and any other by the mean of its two sides. There are no hydrogen bonds between unlike species, so NH3 and H2O are hindered too much. In 5678 of our rev-vdW-DF2 calculations of a fragment or a saddle in a layer of another, made after this rule was chosen, the mean rise was 0.52 eV, and 0.80 eV by this rule, whose mean error was 0.50 eV (77% of the rises' mean size). 40% of those layers were of O, CO, Cl or F, and 75% on pure metals. A full layer can jam, since a step's products need their whole size in it, which can give a false lack of growth. Growth can be very sensitive to those sizes: making one residue 7% smaller cut one cycle's a hundredfold, and giving fragments that differ only in H their own sizes, in place of one, moved some onsets by over 200 K, in several functionals alike. The model also assumes that H crowds only H, that bare metal atoms crowd only each other, that a co-reactant's own O, N, halogen, Si, B, Al or Zn species crowd only each other (but for O beside a halide or oxide precursor), and that all the rest crowd each other. In DFT's layers those groups do crowd each other. The assumption stands in for a real layer's defects and for reactions on top of it, so the groups' amounts can add up to more than a real face holds. One further run has a single group. Where a layer was calculated in two cells, and its lone fragment binds more strongly in the wider one than in the narrower, that gain is left out, as is any smaller repulsion."}, "checks_against_measurements": ["This model missed our pass mark against published processes (70% of each outcome right, and temperatures within 50 K, better than guessing their median and 75% in order). So did an earlier version, whose cases guided its changes. It ran at its own doses, on flat faces, and is fitted to no case, but wasn't built blind to any. Growth counted, self-limited or not, at any temperature that the paper tried, unless one foreign solid stayed favoured. The figures are rev-vdW-DF2's. Its new cases are too few for a pass. Of 6 processes that grew the metal, it grew it in 3, but all of those are just old cases with one more dose. In 6 that grew an oxide or a nitride, it grew no metal, but nothing else either. For 7 precursors, its temperatures of decomposition were a mean 219 K from the published ones (42% of the absolute temperature; +162 K with its sign), or 120 K (23%; +40 K) if their carbon can become graphite, against 85 K for guessing their median. Many of the published ones are only upper bounds, and one is disputed. On the old cases, which are no test of the changes, it grew the metal in 19 of the 24 that did (RPBE in 4, and rev-vdW-DF2 in 2 if every adsorbate crowds every other), and wrongly in 3 of the 11 that didn't. It was off by 78 K (16%; +58 K) in 18 lowest reported temperatures of growth, against 47 K for guessing, and by 267 K (50%; +255 K) in 8 of decomposition, or 126 K (24%; +37 K) with graphite, against 86 K. Temperatures outside 50 to 650 °C count as those ends, and without graphite 9 of the 15 precursors didn't decompose below 650 °C. Most of the processes that grew the metal burn the ligands of Ru, Rh or Ir, and none confirms the model's growth from a chloride, or of a silicide or an aluminide.", "The model also missed our pass mark on published processes for Co, Cu, Ni, Pt, W and four nitrides, with no silicide or aluminide among them. They were listed beforehand, but the model was then changed after runs on closely related cycles, and a few weren't calculated. In rev-vdW-DF2 it grew the metal in 13 of 15 that did (7 if every adsorbate crowds every other, and 4 in RPBE), though two of those were only a Cu precursor's own decomposition. The count stayed at 13 until more of nitrogen's steps were added, which made it 14, but that came after these results had been seen, so the gain is no test. It grew the metal in just 2 of 12 more that had been set aside as poorer tests. It grew a conducting nitride in 2 of 10 that did, and only from 450 °C. Of 28 that gave an oxide, another nitride or nothing, it wrongly grew the conductor in 11 (4 with that crowding), and nothing in 14. With O₂ or O₃ as the only co-reactant, all 12 processes of Co, Cu, Ni and W really gave oxides, but it gave the metal in 7. It was off by a mean 122 K (23% of the absolute temperature; +89 K with its sign) in 11 lowest reported temperatures of growth, most of all on the nitrides, against 79 K for guessing their median. In 11 temperatures of decomposition, many only bounds and none on Cu or Ni, it was off by 264 K (51%; +264 K), or 135 K (26%; +84 K) with graphite, against 66 K. Those figures count as 650 °C the 2 that didn't grow below that, and the 7 that didn't decompose (1 with graphite).", "Against the tabulated enthalpies of 26 whole reactions of 12 precursors (halides, carbonyls and RuO₄), for each molecule of precursor, the mean absolute error was 1.57 eV (47% of the mean size) in rev-vdW-DF2, 1.59 (47%) in r²SCAN+rVV10, 1.94 (57%) in optB88-vdW and 1.76 (52%) in RPBE. Every one was too far uphill in every method, so the methods' spread doesn't show this error. VASP repeated three of them in all but RPBE, and was a further 0.05 to 0.36 eV uphill (2% to 13% of the error). In rev-vdW-DF2, 93 differences between them of over 0.3 eV (5.1 on average) were 15% off, and 95% had the right sign. So rev-vdW-DF2 missed our pass mark (0.5 eV and 15%). For 3 that burn two precursors' ligands, the mean absolute error was 5.53 eV (8.9% of the mean size) in rev-vdW-DF2, 4.46 (7.1%) in r²SCAN+rVV10, 5.67 (9.1%) in optB88-vdW and 4.88 (7.8%) in RPBE. So rev-vdW-DF2 missed our pass mark (the same).", "Against 15 barriers of small molecules on Ru, Rh, Ir and NiAl, derived from measurements (three are those of functionals that match molecular beams, one of them RPBE), the mean absolute error was 0.41 eV (46% of the mean size) in rev-vdW-DF2, 0.50 (55%) in r²SCAN+rVV10, 0.35 (39%) in optB88-vdW and 0.16 (18%) in RPBE. On average rev-vdW-DF2 put the 7 from the gas 0.56 eV (77%) too low, the 5 splittings on the surface 0.29 eV (31%) too low and the 3 recombinations 0.28 eV (22%) too high. In rev-vdW-DF2, 29 differences between them of over 0.2 eV (0.87 on average) were 58% off, and 86% had the right sign. So rev-vdW-DF2 missed our pass mark (0.2 eV and 25%, with differences under 50% off and 85% right in sign). RPBE met it. Trends between faces are barely tested. No measured case had a halogen, a precursor or a large ligand, or was on Mo or a silicide.", "Against 9 binding energies of H, O and small molecules on Ru, Rh and Ir, derived from measurements, the mean absolute error was 0.33 eV (29% of the mean size) in rev-vdW-DF2, 0.49 (43%) in r²SCAN+rVV10, 0.33 (29%) in optB88-vdW and 0.29 (25%) in RPBE. In rev-vdW-DF2, all of them were too strong. RPBE's error is mostly that of NH₃ and two alkanes, which it binds too weakly or not at all. In rev-vdW-DF2, 7 differences between them of over 0.2 eV (0.61 on average) were 25% off, and 100% had the right sign. So rev-vdW-DF2 missed our pass mark (0.2 eV and 25%, with differences under 50% off and 85% right in sign). Trends between faces are barely tested. No measured case had a halogen, a precursor or a large ligand, or was on Mo or a compound."], "this_network": {"fragments": 83, "steps": {"with a saddle": 108, "with no saddle on their lowest proposed path": 5, "with an estimated top": 4}, "layers": 21}, "how_steps_are_given": "Each functional's list is the reaction energy and the barrier (electronic, in eV), and log10 of the rate constant per second at 200, 300 and 400 °C. All are for the bare face, and count from reactants that lie apart, so crowding changes them. A rate is the constant times each reactant's coverage, and a landing's is for one site at its dose's pressure. The bonds and the prefactor are rev-vdW-DF2's, and the prefactor goes with the electronic barrier at 300 °C. The lists of fastest steps rank only scissions, chosen transfers and desorption, and not additions or most other reverse steps, which may be faster.", "cycle": {"simulation": "rev-vdW-DF2's at 400 °C", "outcome": "no growth of NiAl, with solid C favoured; the co-reactant by itself, from the clean face, goes on depositing its own metal", "route": "A closed route for one unit of film, which doesn't run at any useful rate. It's pieced together from the commonest steps in any of that simulation's cycles, with a preference for taking up a co-reactant and for ordinary by-products.", "net": {"reaction": "Al(CH3CH(CH2)CH3)3(g) + NiCp(NO)(g) → NiAl(s) + 4/5 CpH(g) + CH3CH(CH3)CH3(g) + 2 CH3C(CH2)CH3(g) + CO(g) + 3/5 H2(g) + 1/2 N2(g)", "electronic energy, and free energy at 200, 300 and 400 °C with each gas at 1 bar, in eV": {"rev-vdW-DF2": [-1.43, -4.56, -5.14, -5.72], "r²SCAN+rVV10": [-1.47, -4.59, -5.17, -5.75], "optB88-vdW": [-1.4, -4.52, -5.1, -5.68], "RPBE": [-2.08, -5.2, -5.78, -6.36]}, "agreement": "The functionals agree on the sign at 300 °C, where they differ by up to 0.68 eV, or 13% of its mean size.", "by_other_methods": {"about": "Enthalpy at 298 K, partly from measurement. The gases and the solid's free atoms are in each method, in Gaussians, with rev-vdW-DF2's vibrations. The atoms condense by their elements' measured enthalpies of sublimation (CRC Handbook, 2000), and a compound forms from its elements in rev-vdW-DF2. It has no spin–orbit coupling, whose lowering of a heavy atom would put deposition further downhill. No rate or simulation uses it. Against the tabulated enthalpies of 12 reductions of gaseous halides and oxides by H₂, the mean absolute error was 0.46 eV (20% of the mean size) in ωB97M-V, 0.55 (23%) in ωB97M(2) and 0.35 (15%) in CCSD(T). So ωB97M-V missed our pass mark (0.5 eV and 15%). On the 26 reactions by which the slabs' methods were checked, the mean absolute error was 0.72 eV (21% of the mean size) in ωB97M-V, 0.85 (25%) in ωB97M(2) and 0.32 (9.4%) in CCSD(T). On the 3 that burn ligands, the mean absolute error was 1.68 eV (2.7% of the mean size) in ωB97M-V, 1.68 (2.7%) in ωB97M(2) and 0.32 (2.1%) in CCSD(T) (on the 1 that gave a value). No scored case had Rh or Ir. The double hybrid ωB97M(2) can break down on Ni and Co complexes: it gives 4.0 eV for Ni(CO)4 → Ni + 4 CO, over twice CCSD(T)'s 1.9. No scored case had Co.", "enthalpy_at_25_°C_eV": {"CCSD(T)": -2.22, "ωB97M-V": -3.37, "ωB97M(2)": -1.63}}}, "doses": [{"dose": "NiCp(NO)", "sum": "NiCp(NO)(g) + 1/5 CHCHCH* → Ni* + 4/5 CpH(g) + 1/5 CHCHCHCCH* + 1/5 CO(g) + 1/2 N2(g) + 1/5 C2* + 4/5 O*", "steps": [{"step": "NiCp(NO)(g) → NiCp(NO)*", "rev-vdW-DF2": [-3.82, 0.0, 3.8, 3.8, 3.7], "r²SCAN+rVV10": [-4.2, 0.0, 3.8, 3.8, 3.7], "optB88-vdW": [-4.04, 0.0, 3.8, 3.8, 3.7], "RPBE": [-2.11, 0.0, 3.8, 3.8, 3.7]}, {"step": "NiCp(NO)* → NiCpN* + O*, with no saddle by assumption", "note": "Many starts of NiCp(NO)* fell apart as they relaxed on the learned potential PET-MAD, so the simulation lets it split and rejoin with no saddle, beside any path that has one. DFT didn't test that.", "reaction_energy_eV": {"rev-vdW-DF2": -3.09, "r²SCAN+rVV10": -3.08, "optB88-vdW": -3.25, "RPBE": -2.96}}, {"step": "NiCpN* → Ni(Cp)* + N*", "rev-vdW-DF2": [-1.24, 0.45, 8.2, 9.0, 9.6], "r²SCAN+rVV10": [-1.53, 0.48, 7.8, 8.7, 9.3], "optB88-vdW": [-1.13, 0.46, 8.0, 8.9, 9.5], "RPBE": [-1.53, 0.44, 8.3, 9.1, 9.6], "bonds_at_the_saddle": "Ni–N 2.13 Å", "log10_prefactor": 13.0}, {"step": "Ni(Cp)* → Ni* + (Cp)*", "times": "4/5", "rev-vdW-DF2": [-0.01, 1.02, 2.1, 3.9, 5.2], "r²SCAN+rVV10": [0.29, 1.28, -0.7, 1.6, 3.2], "optB88-vdW": [-0.15, 0.91, 3.3, 4.9, 6.0], "RPBE": [0.19, 1.13, 1.0, 3.0, 4.4], "bonds_at_the_saddle": "Ni–C 2.11 Å", "log10_prefactor": 12.9}, {"step": "Ni(Cp)* → Ni(cyclo[CCHCHCHCH])* + H*", "times": "1/5", "rev-vdW-DF2": [0.1, 1.44, -0.9, 1.4, 3.1], "r²SCAN+rVV10": [0.16, 1.55, -2.1, 0.5, 2.3], "optB88-vdW": [0.02, 1.47, -1.2, 1.2, 2.9], "RPBE": [0.47, 1.62, -2.8, -0.1, 1.8], "bonds_at_the_saddle": "C–H 1.56 Å", "log10_prefactor": 14.1}, {"step": "Ni(cyclo[CCHCHCHCH])* → Ni* + cyclo[CCHCHCHCH]*", "times": "1/5", "rev-vdW-DF2": [0.12, 0.47, 8.2, 9.1, 9.8], "r²SCAN+rVV10": [0.28, 0.61, 6.7, 7.9, 8.7], "optB88-vdW": [0.04, 0.41, 8.8, 9.6, 10.2], "RPBE": [-0.04, 0.34, 9.5, 10.2, 10.7], "bonds_at_the_saddle": "Ni–C 2.77 Å", "log10_prefactor": 13.2}, {"step": "cyclo[CCHCHCHCH]* → CHCHCHCCH*", "times": "1/5", "rev-vdW-DF2": [-0.19, 1.48, -2.0, 0.7, 2.5], "r²SCAN+rVV10": [-0.09, 1.61, -3.3, -0.4, 1.6], "optB88-vdW": [-0.33, 1.41, -1.2, 1.3, 3.1], "RPBE": [-0.27, 1.52, -2.4, 0.3, 2.2], "bonds_at_the_saddle": "C–C 2.27 Å", "log10_prefactor": 13.7}, {"step": "CHCHCH* → CHCHC* + H*", "times": "1/5", "rev-vdW-DF2": [1.02, 2.05, -6.8, -3.3, -0.8], "r²SCAN+rVV10": [1.07, 2.21, -8.5, -4.7, -2.0], "optB88-vdW": [0.99, 2.07, -7.0, -3.5, -1.0], "RPBE": [1.14, 2.11, -7.4, -3.8, -1.3], "bonds_at_the_saddle": "C–H 1.82 Å", "log10_prefactor": 14.8}, {"step": "CHCHC* → C2H2* + C*", "times": "1/5", "rev-vdW-DF2": [-0.84, 0.97, 2.9, 4.6, 5.8], "r²SCAN+rVV10": [-0.87, 0.99, 2.7, 4.5, 5.7], "optB88-vdW": [-0.9, 0.96, 3.0, 4.7, 5.9], "RPBE": [-0.83, 1.02, 2.4, 4.2, 5.5], "bonds_at_the_saddle": "C–C 2.05 Å", "log10_prefactor": 13.2}, {"step": "C2H2* → CHC* + H*", "times": "1/5", "rev-vdW-DF2": [0.5, 1.39, -0.4, 2.0, 3.7], "r²SCAN+rVV10": [0.42, 1.3, 0.5, 2.7, 4.3], "optB88-vdW": [0.5, 1.45, -1.1, 1.4, 3.2], "RPBE": [0.64, 1.54, -2.1, 0.6, 2.5], "bonds_at_the_saddle": "C–H 1.76 Å", "log10_prefactor": 14.2}, {"step": "CHC* → C2* + H*", "times": "1/5", "rev-vdW-DF2": [0.21, 1.21, 1.5, 3.5, 5.0], "r²SCAN+rVV10": [0.24, 1.19, 1.7, 3.8, 5.2], "optB88-vdW": [0.12, 1.17, 1.9, 3.9, 5.3], "RPBE": [0.28, 1.26, 0.9, 3.1, 4.6], "bonds_at_the_saddle": "C–H 1.85 Å", "log10_prefactor": 14.2}, {"step": "(Cp)* + H* → CpH*", "times": "4/5", "rev-vdW-DF2": [0.1, 1.26, -0.4, 2.0, 3.7], "r²SCAN+rVV10": [0.19, 1.34, -1.2, 1.3, 3.1], "optB88-vdW": [0.1, 1.29, -0.7, 1.8, 3.5], "RPBE": [0.05, 1.13, 1.0, 3.1, 4.6], "bonds_at_the_saddle": "C–H 1.65 Å", "log10_prefactor": 13.1}, {"step": "CpH* → CpH(g)", "times": "4/5", "rev-vdW-DF2": [2.69, 2.69, -9.8, -4.8, -1.4], "r²SCAN+rVV10": [2.81, 2.81, -11.1, -5.9, -2.3], "optB88-vdW": [2.77, 2.77, -10.7, -5.5, -2.0], "RPBE": [1.6, 1.6, 1.9, 4.8, 6.8], "log10_prefactor": 18.9}, {"step": "C* + O* → CO*", "times": "1/5", "rev-vdW-DF2": [1.71, 2.16, -10.1, -6.1, -3.3], "r²SCAN+rVV10": [1.8, 2.32, -11.8, -7.5, -4.5], "optB88-vdW": [1.84, 2.23, -10.8, -6.7, -3.8], "RPBE": [1.76, 2.22, -10.7, -6.6, -3.7], "bonds_at_the_saddle": "C–O 2.03 Å", "log10_prefactor": 12.9}, {"step": "CO* → CO(g)", "times": "1/5", "rev-vdW-DF2": [1.83, 1.83, -2.1, 1.2, 3.5], "r²SCAN+rVV10": [2.04, 2.04, -4.4, -0.7, 1.9], "optB88-vdW": [1.85, 1.85, -2.3, 1.0, 3.4], "RPBE": [1.1, 1.1, 5.6, 7.6, 8.9], "log10_prefactor": 17.3}, {"step": "2 N* → N2*", "times": "1/2", "rev-vdW-DF2": [2.02, 2.9, -18.1, -12.7, -8.9], "r²SCAN+rVV10": [2.23, 3.19, -21.2, -15.2, -11.1], "optB88-vdW": [2.07, 2.89, -18.0, -12.6, -8.8], "RPBE": [1.93, 2.78, -16.9, -11.7, -8.0], "bonds_at_the_saddle": "N–N 2.09 Å", "log10_prefactor": 12.8}, {"step": "N2* → N2(g)", "times": "1/2", "rev-vdW-DF2": [1.0, 1.0, 6.3, 8.1, 9.3], "r²SCAN+rVV10": [1.09, 1.09, 5.3, 7.3, 8.6], "optB88-vdW": [1.08, 1.08, 5.5, 7.4, 8.7], "RPBE": [0.14, 0.14, 13.0, 13.1, 13.1], "log10_prefactor": 16.9}]}, {"dose": "Al(CH3CH(CH2)CH3)3", "sum": "Al(CH3CH(CH2)CH3)3(g) + Ni* + 1/5 CHCHCHCCH* + 1/5 C2* + 4/5 O* → NiAl(s) + CH3CH(CH3)CH3(g) + 2 CH3C(CH2)CH3(g) + 1/5 CHCHCH* + 4/5 CO(g) + 3/5 H2(g)", "steps": [{"step": "Al(CH3CH(CH2)CH3)3(g) → Al(CH3CH(CH2)CH3)3*", "rev-vdW-DF2": [-1.78, 0.0, 4.8, 4.7, 4.7], "r²SCAN+rVV10": [-1.91, 0.0, 4.8, 4.7, 4.7], "optB88-vdW": [-1.93, 0.0, 4.8, 4.7, 4.7], "RPBE": [0.15, 0.15, -3.0, -2.7, -2.4]}, {"step": "Al(CH3CH(CH2)CH3)3* → Al(CH3CH(CH2)CH3)2* + CH3CH(CH2)CH3*", "rev-vdW-DF2": [-0.98, 0.03, 12.3, 12.3, 12.4], "r²SCAN+rVV10": [-1.02, 0.07, 11.8, 12.0, 12.1], "optB88-vdW": [-0.91, 0.02, 12.4, 12.4, 12.5], "RPBE": [-1.28, 0.0, 13.0, 12.9, 12.9], "bonds_at_the_saddle": "Al–C 2.56 Å", "log10_prefactor": 12.6}, {"step": "Al(CH3CH(CH2)CH3)2* → Al(CH3CH(CH2)CH3)* + CH3CH(CH2)CH3*", "rev-vdW-DF2": [-0.84, 0.16, 10.9, 11.2, 11.5], "r²SCAN+rVV10": [-0.83, 0.22, 10.3, 10.7, 11.0], "optB88-vdW": [-0.87, 0.14, 11.2, 11.4, 11.6], "RPBE": [-1.08, 0.1, 11.6, 11.8, 11.9], "bonds_at_the_saddle": "Al–C 2.68 Å", "log10_prefactor": 12.7}, {"step": "CH3CH(CH2)CH3* → CH3C(CH2)CH3* + H*", "times": "2", "rev-vdW-DF2": [-0.3, 0.74, 6.1, 7.4, 8.2], "r²SCAN+rVV10": [-0.28, 0.78, 5.7, 7.0, 7.9], "optB88-vdW": [-0.36, 0.73, 6.2, 7.4, 8.3], "RPBE": [-0.08, 0.82, 5.3, 6.7, 7.6], "bonds_at_the_saddle": "C–H 2.00 Å", "log10_prefactor": 13.9}, {"step": "CH3C(CH2)CH3* → CH3C(CH2)CH3(g)", "times": "2", "rev-vdW-DF2": [1.6, 1.6, 0.7, 3.6, 5.6], "r²SCAN+rVV10": [1.68, 1.68, -0.3, 2.8, 4.9], "optB88-vdW": [1.67, 1.67, -0.1, 2.9, 5.0], "RPBE": [0.68, 0.68, 10.4, 11.6, 12.4], "log10_prefactor": 17.6}, {"step": "CHCHCHCCH* → CHCHCH* + CHC*", "times": "1/5", "rev-vdW-DF2": [-0.14, 1.44, -2.1, 0.5, 2.4], "r²SCAN+rVV10": [-0.28, 1.39, -1.5, 1.0, 2.8], "optB88-vdW": [-0.16, 1.45, -2.1, 0.5, 2.4], "RPBE": [0.02, 1.62, -4.0, -1.0, 1.1], "bonds_at_the_saddle": "C–C 2.21 Å", "log10_prefactor": 13.3}, {"step": "Ni* → Ni(s)", "reaction_energy_eV": {"rev-vdW-DF2": 0.21, "r²SCAN+rVV10": -0.05, "optB88-vdW": 0.28, "RPBE": 0.38}}, {"step": "Al(CH3CH(CH2)CH3)* + H* → Al* + CH3CH(CH3)CH3*", "rev-vdW-DF2": [0.27, 1.84, -6.6, -3.2, -0.8], "r²SCAN+rVV10": [0.28, 1.85, -6.7, -3.2, -0.8], "optB88-vdW": [0.34, 1.97, -7.9, -4.3, -1.7], "RPBE": [0.35, 1.93, -7.4, -3.9, -1.4], "bonds_at_the_saddle": "Al–C 2.22 Å, C–H 1.55 Å", "log10_prefactor": 13.1}, {"step": "CH3CH(CH3)CH3* → CH3CH(CH3)CH3(g)", "rev-vdW-DF2": [0.38, 0.38, 11.4, 12.0, 12.4], "r²SCAN+rVV10": [0.38, 0.38, 11.4, 11.9, 12.3], "optB88-vdW": [0.45, 0.45, 10.7, 11.4, 11.8], "RPBE": [-0.17, 0.0, 13.0, 13.1, 13.1], "log10_prefactor": 15.3}, {"step": "Ni(s) + Al* → NiAl(s)", "reaction_energy_eV": {"rev-vdW-DF2": -0.79, "r²SCAN+rVV10": -0.84, "optB88-vdW": -0.71, "RPBE": -0.78}}, {"step": "CHC* → CH* + C*", "times": "2/5", "rev-vdW-DF2": [-0.74, 1.52, -2.8, -0.1, 1.9], "r²SCAN+rVV10": [-0.91, 1.56, -3.3, -0.4, 1.6], "optB88-vdW": [-0.81, 1.48, -2.4, 0.3, 2.2], "RPBE": [-0.83, 1.49, -2.5, 0.2, 2.1], "bonds_at_the_saddle": "C–C 2.28 Å", "log10_prefactor": 13.3}, {"step": "CH* → C* + H*", "times": "2/5", "rev-vdW-DF2": [-0.13, 1.45, -1.0, 1.5, 3.3], "r²SCAN+rVV10": [-0.22, 1.47, -1.2, 1.3, 3.1], "optB88-vdW": [-0.16, 1.49, -1.5, 1.1, 2.9], "RPBE": [0.04, 1.63, -3.0, -0.1, 1.9], "bonds_at_the_saddle": "C–H 1.73 Å", "log10_prefactor": 14.2}, {"step": "C2* + H* → CHC*", "times": "1/5", "rev-vdW-DF2": [-0.21, 1.0, 2.7, 4.5, 5.8], "r²SCAN+rVV10": [-0.24, 0.94, 3.3, 5.0, 6.2], "optB88-vdW": [-0.12, 1.05, 2.1, 4.1, 5.5], "RPBE": [-0.28, 0.98, 2.8, 4.6, 5.9], "bonds_at_the_saddle": "C–H 1.85 Å", "log10_prefactor": 13.3}, {"step": "C* + O* → CO*", "times": "4/5", "values": "as above"}, {"step": "CO* → CO(g)", "times": "4/5", "values": "as above"}, {"step": "2 H* → H2*", "times": "3/5", "rev-vdW-DF2": [1.0, 1.2, 0.7, 2.9, 4.5], "r²SCAN+rVV10": [1.13, 1.35, -0.9, 1.6, 3.4], "optB88-vdW": [1.07, 1.28, -0.2, 2.2, 3.9], "RPBE": [0.84, 1.16, 1.1, 3.3, 4.8], "bonds_at_the_saddle": "H–H 0.83 Å", "log10_prefactor": 13.5}, {"step": "H2* → H2(g)", "times": "3/5", "rev-vdW-DF2": [0.04, 0.04, 11.3, 11.2, 11.1], "r²SCAN+rVV10": [0.03, 0.03, 11.4, 11.3, 11.2], "optB88-vdW": [0.05, 0.05, 11.2, 11.1, 11.0], "RPBE": [0.0, 0.0, 11.7, 11.5, 11.4], "log10_prefactor": 11.5}]}]}, "competing_reactions": {"fastest_steps_of_each_reactant_and_ligand": {"NiCp(NO)*": [{"step": "NiCp(NO)* → NiCpN* + O*, with no saddle by assumption", "values": "as above"}, {"step": "NiCp(NO)* → Ni(Cp)* + NO*", "note": "Its lowest proposed path had no saddle. Any further barrier is the height of a pose on that path over the lowest one.", "rev-vdW-DF2": [-1.61, 0.01, 13.0, 12.9, 12.9], "r²SCAN+rVV10": [-1.72, 0.17, 11.3, 11.5, 11.7], "optB88-vdW": [-1.6, 0.0, 13.0, 13.1, 13.1], "RPBE": [-1.86, 0.08, 12.3, 12.3, 12.4], "log10_prefactor": 13.0}, {"step": "NiCp(NO)* → Ni(NO)* + (Cp)*", "note": "Its lowest proposed path only rose, with no saddle, so the barrier is a lower bound for that path.", "rev-vdW-DF2": [-0.33, 0.28, 9.8, 10.3, 10.7], "r²SCAN+rVV10": [-0.15, 0.43, 8.2, 9.0, 9.6], "optB88-vdW": [-0.25, 0.21, 10.6, 11.0, 11.2], "RPBE": [-0.78, 0.21, 10.6, 11.0, 11.3], "log10_prefactor": 12.8}, {"step": "NiCp(NO)* → NiCp(NO)(g)", "rev-vdW-DF2": [3.82, 3.82, -23.0, -15.8, -10.8], "r²SCAN+rVV10": [4.2, 4.2, -27.0, -19.1, -13.6], "optB88-vdW": [4.04, 4.04, -25.3, -17.7, -12.4], "RPBE": [2.11, 2.11, -4.7, -0.7, 2.0], "log10_prefactor": 17.8}], "Al(CH3CH(CH2)CH3)3*": [{"step": "Al(CH3CH(CH2)CH3)3* → Al(CH3CH(CH2)CH3)2* + CH3CH(CH2)CH3*", "values": "as above"}, {"step": "Al(CH3CH(CH2)CH3)3* → Al(CH3CH(CH2)CH3)3(g)", "rev-vdW-DF2": [1.78, 1.78, 0.2, 3.5, 5.8], "r²SCAN+rVV10": [1.91, 1.91, -1.2, 2.4, 4.8], "optB88-vdW": [1.93, 1.93, -1.4, 2.2, 4.6], "RPBE": [-0.15, 0.0, 13.0, 13.1, 13.1], "log10_prefactor": 19.2}], "(Cp)*": [{"step": "(Cp)* → cyclo[CCHCHCHCH]* + H*", "rev-vdW-DF2": [0.23, 1.55, -2.0, 0.6, 2.5], "r²SCAN+rVV10": [0.15, 1.56, -2.1, 0.6, 2.5], "optB88-vdW": [0.21, 1.63, -2.8, 0.0, 1.9], "RPBE": [0.24, 1.66, -3.2, -0.3, 1.7], "bonds_at_the_saddle": "C–H 1.52 Å", "log10_prefactor": 14.3}, {"step": "(Cp)* → CHCHCHCHCH*", "rev-vdW-DF2": [0.13, 1.61, -3.2, -0.3, 1.8], "r²SCAN+rVV10": [0.11, 1.66, -3.7, -0.7, 1.4], "optB88-vdW": [0.05, 1.55, -2.5, 0.3, 2.3], "RPBE": [0.16, 1.61, -3.2, -0.3, 1.8], "bonds_at_the_saddle": "C–C 2.47 Å", "log10_prefactor": 13.9}], "NO*": [{"step": "NO* → N* + O*", "rev-vdW-DF2": [-2.72, 0.03, 12.8, 12.8, 12.9], "r²SCAN+rVV10": [-2.88, 0.05, 12.6, 12.7, 12.7], "optB88-vdW": [-2.79, 0.01, 13.0, 13.1, 13.1], "RPBE": [-2.63, 0.04, 12.8, 12.8, 12.9], "bonds_at_the_saddle": "N–O 1.77 Å", "log10_prefactor": 13.1}, {"step": "NO* → NO(g)", "rev-vdW-DF2": [3.98, 3.98, -24.9, -17.6, -12.5], "r²SCAN+rVV10": [4.09, 4.09, -26.0, -18.5, -13.3], "optB88-vdW": [4.13, 4.13, -26.5, -18.9, -13.6], "RPBE": [3.18, 3.18, -16.4, -10.5, -6.5], "log10_prefactor": 17.4}], "CH3CH(CH2)CH3*": [{"step": "CH3CH(CH2)CH3* → CH3C(CH2)CH3* + H*", "values": "as above"}]}, "the_precursor_alone": {"about": "One dose and purge of the precursor on the clean face at 400 °C, in rev-vdW-DF2's simulation.", "gases_given_off_less_taken_up_per_nm2": {"NiCp(NO)(g)": -5.8, "AlCp(g)": 5.2, "CpH(g)": 0.16, "H2(g)": 0.021, "N2(g)": 0.0064, "C2H2(g)": 0.0054}, "left_on_each_nm2": {"Ni*": 9.9, "O*": 5.8, "N*": 5.8, "Al(Cp)*": 0.27, "CHCHCHCCH*": 0.16}, "one_of_its_routes": "5/2 NiAl(s) + NiCp(NO)(g) → 1/2 Ni5Al3(s) + AlCp(g) + Ni* + N* + O*", "steps": [{"step": "NiCp(NO)(g) → NiCp(NO)*", "values": "as above"}, {"step": "NiCp(NO)* → NiCpN* + O*, with no saddle by assumption", "values": "as above"}, {"step": "NiCpN* → Ni(Cp)* + N*", "values": "as above"}, {"step": "Ni(Cp)* → Ni* + (Cp)*", "values": "as above"}, {"step": "5/2 NiAl(s) → 1/2 Ni5Al3(s) + Al*", "reaction_energy_eV": {"rev-vdW-DF2": 0.49, "r²SCAN+rVV10": 0.64, "optB88-vdW": 0.39, "RPBE": 0.51}}, {"step": "Al* + (Cp)* → Al(Cp)*", "rev-vdW-DF2": [0.95, 1.54, -3.4, -0.5, 1.5], "r²SCAN+rVV10": [1.11, 1.71, -5.2, -2.1, 0.2], "optB88-vdW": [0.94, 1.53, -3.3, -0.5, 1.5], "RPBE": [1.07, 1.58, -3.8, -0.9, 1.2], "bonds_at_the_saddle": "Al–C 2.66 Å", "log10_prefactor": 13.0}, {"step": "Al(Cp)* → AlCp(g)", "rev-vdW-DF2": [2.57, 2.57, -9.3, -4.5, -1.2], "r²SCAN+rVV10": [2.79, 2.79, -11.6, -6.4, -2.8], "optB88-vdW": [2.61, 2.61, -9.7, -4.8, -1.4], "RPBE": [1.37, 1.37, 3.5, 6.0, 7.8], "log10_prefactor": 18.1}]}, "by_thermodynamics": {"about": "Each reactant's most favourable overall reaction by itself or with the film, whatever its rate, among the calculated solids and this network's gases, by rev-vdW-DF2's free energy at 300 °C.", "NiCp(NO)": {"reaction": "17/3 NiAl(s) + NiCp(NO)(g) → 4/3 Ni5Al3(s) + 1/3 Al2O3(s) + AlN(s) + 15/4 C(s) + 5/4 CH4(g)", "electronic energy, and free energy at 200, 300 and 400 °C with each gas at 1 bar, in eV": {"rev-vdW-DF2": [-9.3, -8.93, -8.85, -8.76], "r²SCAN+rVV10": [-9.83, -9.46, -9.38, -9.3], "optB88-vdW": [-9.89, -9.52, -9.44, -9.35], "RPBE": [-7.26, -6.89, -6.81, -6.72]}, "agreement": "The functionals agree on the sign at 300 °C, where they differ by up to 2.63 eV, or 31% of its mean size."}, "Al(CH3CH(CH2)CH3)3": {"reaction": "2 NiAl(s) + Al(CH3CH(CH2)CH3)3(g) → Ni2Al3(s) + 21/4 C(s) + 27/4 CH4(g)", "electronic energy, and free energy at 200, 300 and 400 °C with each gas at 1 bar, in eV": {"rev-vdW-DF2": [-3.13, -6.94, -7.64, -8.32], "r²SCAN+rVV10": [-3.15, -6.96, -7.66, -8.35], "optB88-vdW": [-3.13, -6.94, -7.64, -8.32], "RPBE": [-3.36, -7.17, -7.88, -8.56]}, "agreement": "The functionals agree on the sign at 300 °C, where they differ by up to 0.24 eV, or 3% of its mean size."}}, "decomposition_in_the_gas": {"method": "Single points in Gaussian bases in our DFT code, on PBE0-D3(BJ) structures, for the single steps that a search with the learned potential OrbMol-v2 found likeliest. Saddles have transition-state theory's rates, and bonds that break without one a ceiling, from rejoining at every collision. The rates are for 10 Pa of the vapour in 100 Pa of N2, and are forward ones alone, so less is lost where the products rejoin. Surfaces, chains and routes of several steps aren't counted, and can be far faster. Against 5 measured rates of silanes' and aluminium alkyls' eliminations at high pressure, the rates were off by a mean factor of 18.1 in ωB97M-V, 19.8 in PBE0-D3(BJ) and 86.0 in r²SCAN-D4. As free-energy barriers, in ωB97M-V, 8 differences between them of over 0.2 eV (0.68 on average) were 29% off, and 100% had the right sign. So ωB97M-V missed our pass mark (tenfold, with differences under 50% off and 85% right in sign). No transition metal's rate was checked, nor the slowing at low pressure. These rates aren't in the simulation.", "NiCp(NO)": {"fastest_at_400_°C": "NiCp(NO) → NiCp + NO", "doubts": ["Some of these results are doubtful; see the notes after them."], "log10 of a ceiling on the calculated channels' forward rate per second at 200, 300 and 400 °C": {"ωB97M-V": [-5.5, -1.3, 1.3], "PBE0-D3(BJ)": [-10.2, -5.0, -1.4], "r²SCAN-D4": [-22.2, -14.8, -9.7], "ωB97M(2)": [-17.9, -11.3, -6.7], "CCSD(T)": [-17.3, -10.8, -6.3]}, "notes_on_the_results": {"doubts": ["ωB97M-V's energy of NiCp(NO) → NiCp + NO is 108 kJ/mol below CCSD(T)'s 351 (both electronic), so the main value is unsure."]}}, "Al(CH3CH(CH2)CH3)3": {"fastest_at_400_°C": "Al(CH3CH(CH2)CH3)3 → AlH(CH3CH(CH2)CH3)2 + CH3C(CH2)CH3", "doubts": ["Some of these results are doubtful; see the notes after them."], "log10 of the calculated channels' forward rate per second at 200, 300 and 400 °C": {"ωB97M-V": [1.4, 3.6, 5.1], "PBE0-D3(BJ)": [2.2, 4.3, 5.7], "r²SCAN-D4": [3.6, 5.4, 6.4], "ωB97M(2)": [1.1, 3.3, 4.9], "CCSD(T)": [1.1, 3.3, 4.9]}, "notes_on_the_results": {"doubts": ["This molecule is one of the check's. At 140 °C and high pressure, ωB97M-V's rate for single molecules is 280 times too fast."]}}}}, "simulated_growth": {"about": "Simulated every 25 °C. Growth is the metal's atoms a nm² in the last cycle, and counts from 0.15. It's unlimited, as in chemical vapour deposition, if it's over 30 or if a dose of the precursor by itself still deposits over a quarter as much after 200 to 1,900 s of it, on the shared steps, which lack any traps or routes that this cycle's add. That deposit may then still be changing, by tenfold or more. What one reactant deposits otherwise is named at about that share, and etching is a net loss of the metal. Such rates assume an endless supply of gas. Self-limited growth needn't be saturated, since the cycle may clear the residues that stop a reactant by itself. A window is where growth is self-limited, the metal's share of the deposit is within 9 at.% of the film's, the precursor doesn't go on depositing with its residues, and no foreign solid is named. One is named only if it's favoured at the end of every dose (in unlimited growth, of the precursor's), among the elements and the incomplete set of compounds, nearly all binary, that were calculated. The face also has to hold over one atom a nm² of each of its foreign elements, even if only in whole ligands, so a solid may be favoured within a window too. Of several, the one that gains most for each of its atoms is named, though another may be more stable. All four functionals put every checked deposition from a halide, a carbonyl or RuO4 too far uphill, by about half of its enthalpy's mean size, so a lack of growth, or etching, may be false even where they agree.", "doubt": "Any metal from the precursor by itself grows at this compound face's rates, though it would soon cover the face, so such growth may be false. As the precursor lands, a ligand already lets go of much of its hold on the metal, so its binding includes that, and its first barriers aren't those of the whole molecule. Whether a search finds such a form is partly chance, and can make similar precursors' binding differ by over 2 eV. The precursor's carbon has no sink in the model's main runs, so any that stays shuts the face, and limits the growth by assumption. A lack of deposition by the precursor alone, or a window's upper end, is therefore no sign that it's stable. In the other limit, if its carbon can also become graphite with no barrier, which may be too easy, the precursor alone still stops up to 650 °C in rev-vdW-DF2. Other residues, or fragments that don't reach bare C, can still shut the face, so that is no sign of stability either. Near or below the simulated amounts of O*, DFT's layers rebuild the face or react, so their saturation is unsure, and a real face may go on reacting.", "rev-vdW-DF2": {"outcomes": {"50 to 200 °C": "no growth of NiAl, with solid AlN favoured; the co-reactant by itself, from the clean face, goes on depositing its own metal", "225 to 325 °C": "no growth of NiAl, with solid C favoured; the co-reactant by itself, from the clean face, goes on depositing its own metal", "350 to 375 °C": "no growth of NiAl, with solid AlN favoured; the co-reactant by itself, from the clean face, goes on depositing its own metal", "400 to 425 °C": "no growth of NiAl, with solid C favoured; the co-reactant by itself, from the clean face, goes on depositing its own metal", "450 to 475 °C": "no growth of NiAl, with solid AlN favoured; the co-reactant by itself, from the clean face, goes on depositing its own metal", "500 to 650 °C": "no growth of NiAl, with solid Al2O3 favoured; the co-reactant by itself, from the clean face, goes on depositing its own metal"}, "°C": [100, 150, 200, 250, 300, 350, 400], "Ni in a cycle": [0, 0, 0, 0, 0, 0, 0], "Al in a cycle": [0, 0, 0, 0, 0, 0, 0], "Ni from the precursor alone, with no sink for its carbon": [-0.0072, 0, 0, 0, 0, 0, -0.006], "Ni from the precursor alone, if its residues can form solids, and its carbon graphite, with no barrier": [-0.0072, 0, 0, 0, 0, 0, 0], "atoms from Al(CH3CH(CH2)CH3)3 alone, in one dose after a long exposure of the clean face": [43, 180, 280, 440, 2300, 16000, 46000], "still_changing_in_the_last_cycle": "50 and 450 to 525 °C", "earlier_cycles_that_did_grow_where_the_last_doesn't,_if_ten_or_more": {"75 °C": 10}, "C left in broken ligands by its first dose": [0, 0.05, 0.49, 0.65, 0.79, 0.86, 0.96], "at_400_°C_where_the_cycles_give_no_growth": {"left_on_each_nm2": {"Ni*": 8.1, "O*": 6.9, "N*": 5.3, "Al(CH3CH(CH2)CH3)(Cp)*": 0.91}, "most_limiting_step": "The face is still slowly filling with C and O, of which the doses remove less than they bring."}}, "r²SCAN+rVV10": {"outcomes": {"50 to 150 °C": "no growth of NiAl, with solid Al2O3 favoured; the co-reactant by itself, from the clean face, goes on depositing its own metal", "175 °C": "no growth of NiAl, with solid AlN favoured; the co-reactant by itself, from the clean face, goes on depositing its own metal", "200 to 475 °C": "no growth of NiAl, with solid C favoured; the co-reactant by itself, from the clean face, goes on depositing its own metal", "500 to 575 °C": "no growth of NiAl, with solid AlN favoured; the co-reactant by itself, from the clean face, goes on depositing its own metal", "600 to 650 °C": "no growth of NiAl, with solid Al2O3 favoured; the co-reactant by itself, from the clean face, goes on depositing its own metal"}, "°C": [100, 150, 200, 250, 300, 350, 400], "Ni in a cycle": [0, 0, 0, 0, 0, 0, 0], "Al in a cycle": [0, 0, 0, 0, 0, 0, 0], "Ni from the precursor alone, with no sink for its carbon": [0, 0.014, 0, 0, 0, 0, 0], "Ni from the precursor alone, if its residues can form solids, and its carbon graphite, with no barrier": [0, 0.014, 0, 0, 0, 0, 0], "atoms from Al(CH3CH(CH2)CH3)3 alone, in one dose after a long exposure of the clean face": [26, 110, 490, 620, 1500, 9200, 37000], "still_changing_in_the_last_cycle": "125 and 550 to 625 °C", "C left in broken ligands by its first dose": [0, 0.011, 0.41, 1.2, 1.4, 1.6, 1.7], "at_400_°C_where_the_cycles_give_no_growth": {"left_on_each_nm2": {"N*": 6.1, "O*": 5.9, "Ni*": 5.5, "Al(CH3CH(CH2)CH3)2*": 0.19}, "most_limiting_step": "The face is still slowly filling with N and O, of which the doses remove less than they bring."}}, "optB88-vdW": {"outcomes": {"50 to 175 °C": "no growth of NiAl, with solid AlN favoured; the co-reactant by itself, from the clean face, goes on depositing its own metal", "200 to 300 °C": "no growth of NiAl, with solid C favoured; the co-reactant by itself, from the clean face, goes on depositing its own metal", "325 to 375 °C": "no growth of NiAl, with solid AlN favoured; the co-reactant by itself, from the clean face, goes on depositing its own metal", "400 °C": "no growth of NiAl, with solid C favoured; the co-reactant by itself, from the clean face, goes on depositing its own metal", "425 to 575 °C": "the equations couldn't be integrated", "600 to 650 °C": "no growth of NiAl, with solid Al2O3 favoured; the co-reactant by itself, from the clean face, goes on depositing its own metal"}, "°C": [100, 150, 200, 250, 300, 350, 400], "Ni in a cycle": [0, 0, 0, 0, 0, 0, 0], "Al in a cycle": [0, 0, 0, 0, 0, 0, 0], "Ni from the precursor alone, with no sink for its carbon": [-0.0096, 0, 0, 0, 0, 0, -0.0089], "Ni from the precursor alone, if its residues can form solids, and its carbon graphite, with no barrier": [-0.0096, 0, 0, 0, 0, 0, -0.0083], "atoms from Al(CH3CH(CH2)CH3)3 alone, in one dose after a long exposure of the clean face": [27, 210, 240, 440, 2000, 9400, 43000], "C left in broken ligands by its first dose": [0, 0.014, 0.048, 0.09, 0.19, 0.26, 0.36], "at_400_°C_where_the_cycles_give_no_growth": {"left_on_each_nm2": {"Ni*": 8.5, "O*": 7.1, "N*": 5.0, "Al(CH3CH(CH2)CH3)(Cp)*": 0.8}, "most_limiting_step": "The face is still slowly filling with C and O, of which the doses remove less than they bring."}}, "RPBE": {"outcomes": {"50 to 325 °C": "no growth of NiAl, with solid AlN favoured", "350 °C": "no growth of NiAl, with solid AlN favoured; the co-reactant by itself, from the clean face, goes on depositing its own metal", "375 to 425 °C": "no growth of NiAl, with solid C favoured; the co-reactant by itself, from the clean face, goes on depositing its own metal", "450 to 600 °C": "no growth of NiAl, with solid Al2O3 favoured; the co-reactant by itself, from the clean face, goes on depositing its own metal", "625 to 650 °C": "self-limited growth, off the film's composition"}, "°C": [100, 150, 200, 250, 300, 350, 400], "Ni in a cycle": [0, 0, 0, 0, 0, 0.012, 0.017], "Al in a cycle": [0, 0, 0, 0, 0, 0, 0], "Ni from the precursor alone, with no sink for its carbon": [-0.036, 0, 0, 0, 0, 0.0092, 0.023], "Ni from the precursor alone, if its residues can form solids, and its carbon graphite, with no barrier": [-0.036, 0, 0, 0, 0, 0.01, 0.024], "atoms from Al(CH3CH(CH2)CH3)3 alone, in one dose after a long exposure of the clean face": [0.0054, 0, 0.017, 0.012, 0.12, 0.16, 0.2], "still_changing_in_the_last_cycle": "75, 350 and 400 to 425 °C", "C left in broken ligands by its first dose": [0, 0, 0, 0.0096, 0.017, 0.031, 0.068], "at_400_°C_where_the_cycles_give_no_growth": {"left_on_each_nm2": {"Ni*": 12, "O*": 10, "N*": 0.8, "C2*": 0.68}, "most_limiting_step": "The face is still slowly filling with O, of which the doses remove less than they bring."}}, "rev-vdW-DF2, if every adsorbate crowds every other": {"50 to 225 °C": "no growth of NiAl, with solid AlN favoured; the co-reactant by itself, from the clean face, goes on depositing its own metal", "250 to 475 °C": "no growth of NiAl, with solid C favoured; the co-reactant by itself, from the clean face, goes on depositing its own metal", "500 to 650 °C": "no growth of NiAl, with solid Al2O3 favoured; the co-reactant by itself, from the clean face, goes on depositing its own metal"}}, "one_simulated_cycle": {"about": "Cycle 100 of rev-vdW-DF2's simulation at 400 °C, on each nm². Only the largest amounts are given.", "doses": [{"dose": "NiCp(NO)", "gases_given_off_less_taken_up": {"NiCp(NO)(g)": -0.0088, "N2(g)": 0.005}, "left_after_its_purge": {"Ni*": 8.1, "O*": 6.9, "N*": 5.3, "Al(CH3CH(CH2)CH3)(Cp)*": 0.91, "Al(CH3CH(CH2)CH3)*": 0.64}, "change_in_solids": {}}, {"dose": "Al(CH3CH(CH2)CH3)3", "gases_given_off_less_taken_up": {}, "left_after_its_purge": {"Ni*": 8.1, "O*": 6.9, "N*": 5.3, "Al(CH3CH(CH2)CH3)(Cp)*": 0.91, "Al(CH3CH(CH2)CH3)*": 0.64}, "change_in_solids": {}}], "atoms_still_piling_up_in_each_cycle": {"H": 0.043, "C": 0.043, "O": 0.0087}}, "simulated_window_up_to_400_°C": {"rev-vdW-DF2": "none", "r²SCAN+rVV10": "none", "optB88-vdW": "none", "RPBE": "none", "agreement": "No functional has one.", "rev-vdW-DF2, if every adsorbate crowds every other": "none"}}